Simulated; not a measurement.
{"material": "amorphous SiO₂/largely crystalline HfO₂ with an oxide layer of 75% P and 25% Ba", "family": "dipole layers between amorphous silica and largely crystalline hafnia", "design": {"dopant": "P", "codopant": "Ba", "share": 25}, "added_cations_1e14_per_cm2": {"Ba": 1.81, "P": 5.44}, "method": "Learned potentials made this structure. NEP89 quenched the two films, and PET-MAD relaxed them, and then, with every mass set to 25 u, melted the middle of the stack at 5000 K, held it at 3200 K for 4.5 ps, cooled it to 1400 K in 9 ps and then to 100 K, and relaxed it. r²SCAN at 500 eV (PAW, Γ point, dipole correction) then relaxed it for up to 12 steps, towards 0.12 eV/Å. Atoms tagged 0 stayed where the potentials put them, and those tagged 2 moved as one body. The undoped stacks' and crystalline oxides' values were calculated beforehand in the DFT code, with the same PAW files. A threshold shift is the vacuum step of a blank, which is the same stack with a layer of HfO₂, less this stack's. In trials with P alone, no chain of bonds joined the silica to the hafnia in 3 of 16 cells. The shift of such a cell is that of two separate faces with the oxide between them, and not of a bonded gate stack.", "check_against_measurements": "This method missed its check: for six elements, differences between mean shifts were 0.32 V off, where 0.25 was allowed and predicting no change gives 0.44. That supports a large change's direction, and not its size. The other quantities are unchecked. No measured shift was compared for Ba. No measured shift was compared for P.", "limits": "There is no silicon channel, gate metal or fixed charge, and the layer was put at the interface by hand. The potentials have no explicit long-range electrostatics. PET-MAD's energies favour large dipoles more than r²SCAN's do, so it probably exaggerates differences between layers. The slab's free faces can set its gap. The melt's height is fixed by an assumed volume for each oxide, which the added thickness mostly repeats.", "note": "This is one small glass. Its step scatters from glass to glass by 0.6 to 1.2 V, depending on the layer, so only the mean of many is a prediction. A state's shares are as the DFT code divides it among the atoms, and another division would give other shares.", "zero_of_the_shifts": "The blank only adds HfO₂ to HfO₂, which should shift nothing, yet its vacuum step lies 0.26 ± 0.05 V from that of the stack with no layer, for an unknown cause. So the zero of these shifts is unsure by about that much, and those from the blank were mostly more negative than the measured ones.", "threshold_shift_of_all_cells_V": {"mean": -0.817, "standard_error": 0.097, "cells": 127, "mean_from_the_stack_with_no_layer": -0.553}, "r2SCAN": {"vacuum_step_hafnia_less_silica_eV": -0.667, "slab_gap_eV": 4.167, "highest_filled_state_shares": {"O": 0.94, "Si": 0.01, "Hf": 0.01, "P": 0.04, "Ba": 0.0}, "lowest_empty_state_shares": {"O": 0.4, "Si": 0.0, "Hf": 0.6, "P": 0.0, "Ba": 0.0}, "threshold_shift_V": -0.858, "largest_force_left_eV_per_angstrom": 0.086, "dopants": {"Ba": {"effective_coordination_number": 4.82, "oxygen_bond_angstrom": 2.7, "share_of_its_oxygens_on_Si": 0.2, "share_of_its_oxygens_on_Hf": 0.6}, "P": {"effective_coordination_number": 3.86, "oxygen_bond_angstrom": 1.541, "share_of_its_oxygens_on_Si": 0.17, "share_of_its_oxygens_on_Hf": 0.61}}, "Si_O_Si_bridges": 45, "oxygens_on_one_Si": 6, "O_O_bonds": 0}, "structure_from_the_learned_potentials": {"cell_angstrom": [10.5, 10.5, 30.0], "elements": "O Si Si O O O Si O O O O Si O Si Si O Si Si O O O Si Si O O O O O O O O O Si O O O Si Si O O O Si O O O O Si O Si O Si O O O O Si O O Si Si O O Si Si O O Si O Si O O O Hf O O Hf O O Hf O O O Hf Hf Hf O O Hf O O Hf O O Hf O O O Hf O O O O O O Hf Hf O O O O O O O O O O O Hf Hf O O O O O O Hf Hf O O Hf O O Hf Hf Hf O O O O Hf O Hf Hf Hf P O O O O P P P Ba O O O O P O O O O O O Ba O P O O", "tags": "1101111001111010111110111011011110010100000000110000011001111100100100001221221122211221221112221111111221112112122212211121221222112222211112211111111111111111111111111", "positions_angstrom": [[4.551, 2.209, 9.332], [2.03, 8.304, 9.25], [0.545, 3.571, 8.72], [10.281, 4.252, 9.947], [1.752, 2.612, 9.32], [7.676, 2.556, 11.89], [4.166, 4.841, 11.855], [4.433, 6.752, 5.133], [5.133, 9.379, 5.629], [8.262, 9.434, 10.264], [4.848, 5.472, 9.361], [9.532, 5.474, 10.678], [8.385, 0.158, 12.588], [8.955, 9.348, 6.769], [5.411, 8.901, 13.177], [5.259, 4.156, 5.189], [0.512, 7.674, 11.825], [8.235, 9.206, 11.899], [10.17, 2.054, 12.925], [5.713, 4.44, 12.075], [8.344, 5.081, 11.705], [8.358, 6.497, 8.023], [3.924, 10.192, 10.841], [4.18, 9.378, 12.183], [3.313, 3.725, 11.104], [4.256, 7.725, 7.57], [8.947, 6.49, 9.54], [0.2, 6.132, 11.57], [6.817, 6.023, 7.947], [8.772, 1.205, 19.105], [9.66, 8.412, 12.337], [6.811, 8.508, 12.351], [5.725, 1.041, 9.135], [9.848, 2.943, 7.745], [9.446, 10.3, 7.983], [5.666, 9.818, 14.391], [4.066, 5.213, 5.567], [3.131, 2.398, 10.161], [5.896, 3.523, 7.599], [5.955, 1.586, 5.674], [10.474, 4.151, 5.456], [6.244, 3.152, 6.053], [1.408, 8.662, 7.806], [2.59, 8.597, 5.566], [10.284, 9.016, 5.844], [8.441, 7.936, 7.343], [7.166, 4.001, 11.439], [9.52, 1.208, 10.426], [6.064, 0.06, 6.287], [7.864, 3.404, 5.867], [1.165, 8.214, 6.273], [2.559, 4.74, 5.119], [1.379, 4.453, 7.622], [7.341, 1.218, 9.079], [3.025, 1.043, 11.065], [1.242, 4.994, 6.071], [0.971, 6.608, 6.102], [2.532, 6.743, 9.16], [9.016, 1.566, 11.985], [8.67, 0.281, 9.391], [5.425, 0.072, 10.384], [6.989, 4.052, 9.824], [9.262, 3.897, 6.531], [3.867, 6.323, 8.36], [3.214, 9.305, 9.687], [5.434, 0.229, 7.787], [4.122, 8.143, 5.972], [0.96, 8.412, 10.466], [6.134, 4.733, 8.66], [9.126, 5.378, 7.173], [7.634, 10.082, 6.13], [3.843, 5.244, 7.166], [3.905, 2.422, 19.56], [5.535, 7.722, 23.064], [5.533, 10.445, 22.871], [0.786, 2.765, 18.369], [9.034, 7.721, 23.063], [7.286, 5.235, 24.825], [0.286, 7.8, 18.804], [7.379, 3.873, 21.101], [9.037, 10.444, 22.871], [0.284, 2.794, 24.875], [9.034, 3.942, 24.452], [9.062, 5.229, 20.722], [7.158, 2.56, 19.622], [3.783, 5.236, 24.826], [9.032, 2.471, 23.063], [7.135, 7.602, 19.414], [3.783, 8.044, 24.878], [7.284, 2.794, 24.881], [9.156, 10.297, 20.788], [0.243, 1.037, 21.264], [8.039, 5.156, 16.449], [9.036, 9.191, 24.454], [0.285, 8.043, 24.877], [0.285, 10.486, 24.828], [0.346, 9.079, 20.572], [1.984, 5.178, 20.674], [5.562, 8.963, 19.093], [8.297, 4.424, 18.889], [7.194, 6.368, 21.164], [7.434, 9.137, 20.766], [2.04, 1.506, 19.385], [0.283, 5.236, 24.826], [2.035, 3.941, 24.452], [3.838, 7.739, 19.415], [3.752, 6.399, 21.162], [2.741, 10.33, 16.39], [7.284, 10.484, 24.828], [3.838, 1.114, 21.203], [3.6, 3.889, 20.936], [9.036, 5.195, 22.868], [1.952, 6.704, 19.274], [2.035, 10.444, 22.871], [5.535, 5.196, 22.869], [5.535, 2.47, 23.065], [7.323, 1.135, 21.22], [5.535, 3.942, 24.452], [7.284, 6.606, 23.352], [3.318, 5.299, 13.279], [7.321, 2.86, 17.38], [0.317, 6.16, 21.337], [2.035, 2.47, 23.063], [8.354, 0.283, 16.657], [3.784, 2.794, 24.878], [3.784, 1.355, 23.354], [5.478, 5.054, 20.791], [7.285, 8.043, 24.879], [2.033, 5.195, 22.869], [2.035, 9.191, 24.453], [0.313, 4.025, 19.946], [3.741, 9.135, 20.877], [0.283, 6.606, 23.351], [5.535, 9.192, 24.454], [0.283, 1.355, 23.353], [2.034, 7.722, 23.061], [3.784, 10.485, 24.829], [2.583, 3.937, 18.498], [4.077, 2.358, 17.407], [1.978, 10.416, 20.711], [5.445, 6.434, 19.276], [7.283, 1.356, 23.354], [3.784, 6.606, 23.351], [5.581, 10.233, 20.742], [2.423, 9.136, 17.235], [1.035, 8.538, 16.947], [3.671, 4.614, 16.188], [3.927, 6.488, 11.444], [3.579, 8.116, 17.313], [8.351, 3.969, 17.395], [3.341, 6.822, 12.874], [9.227, 0.314, 17.852], [0.483, 0.855, 14.891], [1.951, 7.541, 12.817], [5.524, 3.691, 19.332], [8.717, 7.264, 15.173], [7.556, 7.409, 17.442], [3.136, 3.513, 16.976], [9.105, 6.981, 19.678], [1.785, 2.843, 16.531], [9.295, 9.454, 18.613], [0.131, 0.87, 17.578], [5.599, 1.164, 19.307], [9.764, 3.461, 17.142], [5.576, 0.102, 16.651], [9.925, 6.582, 17.339], [8.621, 6.732, 16.53], [2.258, 9.377, 18.829], [4.423, 7.536, 13.693]]}, "structure_after_r2SCAN": {"cell_angstrom": [10.5, 10.5, 30.0], "elements": "O Si Si O O O Si O O O O Si O Si Si O Si Si O O O Si Si O O O O O O O O O Si O O O Si Si O O O Si O O O O Si O Si O Si O O O O Si O O Si Si O O Si Si O O Si O Si O O O Hf O O Hf O O Hf O O O Hf Hf Hf O O Hf O O Hf O O Hf O O O Hf O O O O O O Hf Hf O O O O O O O O O O O Hf Hf O O O O O O Hf Hf O O Hf O O Hf Hf Hf O O O O Hf O Hf Hf Hf P O O O O P P P Ba O O O O P O O O O O O Ba O P O O", "tags": "1101111001111010111110111011011110010100000000110000011001111100100100001221221122211221221112221111111221112112122212211121221222112222211112211111111111111111111111111", "positions_angstrom": [[4.555, 2.22, 9.316], [2.03, 8.311, 9.254], [0.545, 3.571, 8.72], [10.294, 4.274, 9.938], [1.756, 2.619, 9.311], [7.615, 2.556, 11.851], [4.173, 4.901, 11.801], [4.433, 6.752, 5.133], [5.133, 9.379, 5.629], [8.274, 9.489, 10.314], [4.843, 5.467, 9.363], [9.546, 5.491, 10.677], [8.511, 0.253, 12.606], [8.955, 9.348, 6.769], [5.385, 9.007, 13.236], [5.259, 4.156, 5.189], [0.518, 7.705, 11.838], [8.266, 9.288, 11.965], [10.158, 2.335, 12.765], [5.712, 4.484, 12.047], [8.353, 5.082, 11.693], [8.358, 6.497, 8.023], [3.922, 10.209, 10.841], [4.16, 9.416, 12.194], [3.329, 3.76, 11.07], [4.256, 7.725, 7.57], [8.953, 6.501, 9.536], [0.2, 6.164, 11.575], [6.817, 6.023, 7.947], [8.437, 1.976, 19.041], [9.668, 8.435, 12.351], [6.808, 8.673, 12.424], [5.724, 1.045, 9.133], [9.848, 2.943, 7.745], [9.446, 10.3, 7.983], [5.508, 9.976, 14.433], [4.066, 5.213, 5.567], [3.138, 2.42, 10.145], [5.896, 3.523, 7.599], [5.955, 1.586, 5.674], [10.474, 4.151, 5.456], [6.244, 3.152, 6.053], [1.408, 8.662, 7.806], [2.59, 8.597, 5.566], [10.284, 9.016, 5.844], [8.441, 7.936, 7.343], [7.16, 4.023, 11.423], [9.519, 1.271, 10.372], [6.064, 0.06, 6.287], [7.864, 3.404, 5.867], [1.165, 8.214, 6.273], [2.559, 4.74, 5.119], [1.379, 4.453, 7.622], [7.338, 1.221, 9.055], [3.033, 1.07, 11.049], [1.242, 4.994, 6.071], [0.971, 6.608, 6.102], [2.534, 6.748, 9.159], [9.026, 1.665, 11.921], [8.67, 0.296, 9.388], [5.423, 0.084, 10.383], [7.002, 4.062, 9.808], [9.262, 3.897, 6.531], [3.867, 6.323, 8.36], [3.211, 9.32, 9.688], [5.434, 0.229, 7.787], [4.122, 8.143, 5.972], [0.958, 8.422, 10.464], [6.134, 4.733, 8.66], [9.126, 5.378, 7.173], [7.634, 10.082, 6.13], [3.843, 5.244, 7.166], [3.576, 3.209, 19.462], [5.197, 8.509, 23.014], [5.196, 11.232, 22.82], [0.461, 3.554, 18.303], [8.696, 8.508, 23.012], [6.948, 6.022, 24.775], [-0.098, 8.547, 18.724], [7.049, 4.649, 21.046], [8.699, 11.232, 22.821], [-0.054, 3.581, 24.825], [8.697, 4.729, 24.402], [8.724, 5.99, 20.675], [6.82, 3.332, 19.558], [3.446, 6.023, 24.776], [8.695, 3.258, 23.012], [6.793, 8.382, 19.371], [3.446, 8.831, 24.827], [6.946, 3.581, 24.831], [8.827, 11.084, 20.736], [-0.097, 1.814, 21.215], [7.674, 5.921, 16.408], [8.698, 9.978, 24.404], [-0.053, 8.83, 24.827], [-0.052, 11.273, 24.778], [0.044, 9.893, 20.423], [1.637, 5.991, 20.641], [5.224, 9.747, 19.057], [7.971, 5.189, 18.838], [6.866, 7.152, 21.114], [7.115, 9.922, 20.709], [1.69, 2.335, 19.364], [-0.054, 6.023, 24.776], [1.697, 4.728, 24.402], [3.509, 8.535, 19.405], [3.41, 7.188, 21.116], [2.554, 11.01, 16.279], [6.946, 11.271, 24.778], [3.52, 1.915, 21.13], [3.244, 4.686, 20.834], [8.698, 5.982, 22.818], [1.598, 7.53, 19.239], [1.698, 11.231, 22.821], [5.197, 5.983, 22.819], [5.197, 3.258, 23.015], [6.986, 1.921, 21.162], [5.197, 4.729, 24.402], [6.946, 7.394, 23.302], [3.334, 5.337, 13.23], [6.992, 3.627, 17.324], [-0.037, 6.957, 21.285], [1.697, 3.257, 23.013], [8.072, 1.081, 16.577], [3.447, 3.582, 24.828], [3.446, 2.142, 23.304], [5.139, 5.83, 20.741], [6.947, 8.83, 24.829], [1.696, 5.982, 22.819], [1.697, 9.978, 24.403], [-0.006, 4.832, 19.876], [3.419, 9.916, 20.891], [-0.054, 7.393, 23.301], [5.198, 9.979, 24.404], [-0.055, 2.142, 23.302], [1.696, 8.509, 23.011], [3.447, 11.272, 24.779], [2.256, 4.713, 18.361], [3.758, 3.117, 17.317], [1.668, 11.22, 20.657], [5.114, 7.215, 19.244], [6.946, 2.143, 23.304], [3.446, 7.394, 23.301], [5.246, 11.03, 20.691], [2.193, 9.891, 17.214], [0.759, 9.38, 16.977], [3.291, 5.328, 16.017], [3.958, 6.556, 11.426], [3.263, 8.79, 17.279], [8.019, 4.735, 17.345], [3.371, 6.87, 12.868], [8.909, 1.088, 17.796], [0.379, 1.502, 14.946], [1.972, 7.567, 12.804], [5.196, 4.47, 19.286], [8.208, 7.997, 15.057], [7.163, 8.185, 17.377], [2.799, 4.248, 16.859], [8.756, 7.718, 19.585], [1.451, 3.542, 16.45], [8.927, 10.215, 18.53], [-0.174, 1.629, 17.574], [5.272, 1.938, 19.227], [9.435, 4.247, 17.072], [5.333, 0.725, 16.525], [9.544, 7.442, 17.181], [8.199, 7.512, 16.434], [2.166, 10.272, 18.769], [4.448, 7.575, 13.69]]}, "run_times": ["melt and quench of 2 cells with the learned potential PET-MAD, 64 runs (169 atoms): 2,009 to 7,471 s each on 4 vCPUs (AMD EPYC, Intel Xeon).", "r²SCAN relaxation, 128 runs (169 atoms): 152 to 1,384 s each on 16 vCPUs (AMD EPYC, Intel Xeon).", "HSE06 single point, 4 runs (169 atoms): 619 to 763 s each on 16 vCPUs (AMD EPYC)."]}